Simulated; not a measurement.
{"formula": "Sc3InO2", "space_group": "Pmmn", "property": "plasma frequency and Fermi velocity", "method": {"name": "r²SCAN", "program": "The DFT code and BoltzTraP2 26.3.1", "known_error": "In our tests on 28 metals, its plasma frequencies missed the measured ones by 13% in the median and were mostly too high, most of all in the magnets Fe and FeSn, at 1.7 and 2.6 times the measured."}, "notes": ["BoltzTraP2 interpolated the bands from 2850 irreducible k-points. The sums over the Fermi surface are at 300 K, without spin–orbit coupling. The plasma frequency is Drude's, unscreened. All electrons are taken to have one mean free path λ, which isn't calculated. Correlations that make electrons heavier are left out."], "structure": {"origin_choice": 2, "cell": {"a": 3.508, "b": 10.63, "c": 5.785}, "sites": [["Sc", "2a", 0.25, 0.25, 0.1911], ["Sc", "4e", 0.25, 0.0222, 0.7734], ["In", "2b", 0.25, 0.75, 0.3769], ["O", "4e", 0.25, 0.0641, 0.1231]], "relaxed_in": "r²SCAN", "starting_structure": "a calculated one from the Alexandria database"}, "values": {"plasma_frequency_eV": 1.7, "rms_fermi_velocity_1e5_m_per_s": 2.44, "resistivity_times_mean_free_path_1e-16_ohm_m2": 48.9, "lowest_plasma_frequency_eV": 1.06, "highest_plasma_frequency_eV": 2.4, "resistivity_times_mean_free_path_along_best_axis_1e-16_ohm_m2": 31.6, "resistivity_times_mean_free_path_along_worst_axis_1e-16_ohm_m2": 85.2}, "ground_state": {"method": "r²SCAN", "program": "dft", "energy_above_hull_meV_per_atom": 74, "magnetic_order": "none"}, "notes_on_the_results": {"notes": ["The plasma frequency is 2.40 eV along a, 1.33 along b and 1.06 along c, with a root mean square of 1.70. On their own k-mesh, these sums have 0.33 states per eV and atom at the Fermi level.", "The resistivity times λ is 31.6 × 10⁻¹⁶ Ω m² along a, 55.7 along b and 85.2 along c, with a harmonic mean of 48.9."]}, "run_times": {"this_property": ["r²SCAN single point with band energies, 9 runs (12 atoms, 216 k-points): from 11 s (bands at 180 k-points) to 70 s (bands at 2,850 k-points) on 16 vCPUs, summing to 3.8 min.", "BoltzTraP2, band interpolation and Boltzmann transport, 5 runs (12 atoms, 6 bands): from 4 s (78 irreducible k-points) to 71 s (2,850 irreducible k-points) on 4 vCPUs (AMD EPYC), summing to 95 s.", "Together these used 67 vCPU-minutes."]}}